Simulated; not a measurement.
{"formula": "YbPt4Hg", "space_group": "F-43m", "property": "electric field gradients and quadrupole couplings", "method": {"name": "r²SCAN", "program": "our DFT code", "known_error": "In our tests on 74 crystals, none a known magnet or with a U, 83 quadrupole couplings lay typically 10% from the measured ones, but small ones can be far off, and in four salts with nearly degenerate d orbitals Fe's Mössbauer splittings were mostly 1.6 to 3 times too large."}, "notes": ["The gradients are for atoms at rest. Vzz is the tensor's principal value of largest size. The gradients are calculated with harder PAW data than usual, which can change the gradients at elements other than Pt by about a tenth.", "Spin–orbit coupling is left out, which can move the gradients at and beside Yb, Pt and Hg. In our tests it moved some heavy elements' by next to nothing, and Bi's in Bi₂Se₃ by over half.", "The gradient at Pt is what is left of large parts that cancel. In our repeats of gradients over 0.3 × 10²¹ V/m² that passed our other checks, our DFT code's and VASP's sizes differed by over a quarter at 3 of 36 sites of Pd and 12 of 55 of Pt.", "The gradients are those of the magnetic state, whose order, uneven filling of the orbitals or slight distortion can give a site a gradient or an asymmetry that the structure's symmetry forbids. Where it makes a site's atoms differ, the largest is given.", "The remaining notes are on the crystal's structure and ground state.", "r²SCAN binds trivalent Yb too weakly, by about 0.6 eV for each Yb atom beyond its usual error, and divalent YbCl₂ by 0.4, in our tests against measurement. It also puts Yb's filled 4f levels too high, which narrows the gap of a compound of divalent Yb or closes it."], "caution": "The crystal's structure or ground state is in some doubt; see the notes after the results.", "structure": {"cell": {"a": 7.566}, "sites": [["Yb", "4a", 0, 0, 0], ["Pt", "16e", 0.6247, 0.6247, 0.6247], ["Hg", "4c", 0.25, 0.25, 0.25]], "relaxed_in": "r²SCAN", "starting_structure": "a calculated one from the Open Quantum Materials Database"}, "values": {"sites": {"Yb": {"Vzz_1e21_V_per_m2": 0.0}}}, "ground_state": {"method": "r²SCAN", "program": "our DFT code", "energy_above_hull_meV_per_atom": 0, "magnetic_order": "ferromagnetic"}, "notes_on_the_results": {"notes": ["Among the atoms of Pt, Vzz lies along 4 different directions.", "By Löwdin's projections, Pt's d orbitals hold 9.03 electrons, and dxy + dx²−y² − (dxz + dyz)/2 − dz² is +0.20, with z along the axis of Vzz. These counts move charge from anions to cations, so they compare only between sites with like neighbours, and to about 0.03 electron. A positive imbalance makes Vzz more positive, but uneven p orbitals, which aren't counted, often outweigh it.", "The remaining notes are on the crystal's structure and ground state.", "DFT often gives a metal weak moments that the real one lacks, so this one's may not be real.", "Spin–orbit coupling takes the ground state's density of states at the Fermi level from 1.10 to 1.59 per eV per atom. So large a change may come from a sharp peak, and is then unreliable.", "Spin–orbit coupling takes the ground state's largest spin moment from 0.43 to 0.24 μB."]}, "run_times": {"this_property": ["Our DFT code, r²SCAN single point with electric field gradients (6 atoms, 15×15×15 k-mesh, spin-polarised, 800 eV cutoff): 2.1 min on 16 vCPUs (Intel Xeon).", "Our DFT code, r²SCAN single point with electric field gradients (6 atoms, 12×12×12 k-mesh, spin-polarised, 800 eV cutoff): 2.1 min on 4 vCPUs (AMD EPYC).", "Our DFT code, r²SCAN single point (6 atoms, 9×9×9 k-mesh, spin-polarised): 31 s on 4 vCPUs (AMD EPYC).", "Together these used 45 vCPU-minutes."]}}